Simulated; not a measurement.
{"formula": "Pd6Cu2Sb", "space_group": "C2/m", "property": "orbital make-up of the electronic states", "method": {"name": "r²SCAN, with Löwdin's projections of the states", "program": "our DFT code", "known_error": "In our tests on 61 crystals, our DFT code and VASP agreed within 0.05 eV on a centre and 1 point on a share nine times in ten, but another choice of orbitals often changes a share by 10 to 60% of itself, and typically moves a centre by 0.1 eV, or by 0.3 for an early metal's d and 0.7 for a metal's p."}, "notes": ["Our DFT code projects the states on free atoms' orbitals, made orthogonal by Löwdin's method, and our own script averages over energy, so counts and shares are approximate.", "A shell's centre is the mean energy of the middle 80% of its filled states, over all its element's atoms, and its marks are the means around their 10% and 90% points. Its count includes its share of the bonds, so a formally empty shell has one too.", "Energies are from the Fermi level, and states are counted down to −12 eV, or −17 for Sb 5s and Sb 5p. A shell may have gaps between its marks, so its centre is a mean and needn't be a level. Weight in a distant band can pull a mark far out, and the centre too.", "Densities of states are of both spins, and are converged to about 5%, except beside narrow peaks and in dips. Those at the Fermi level are averaged over about 0.1 eV, so beside a steep edge they take in its tail.", "The rest of the states lies in shells that aren't named, such as most elements' outer s, or in no orbital, as between the atoms. Most metals' empty p shells aren't projected on, so their neighbours' counts and shares take in part of that weight.", "These states are calculated without spin–orbit coupling, which would split Sb 5p."], "structure": {"cell": {"a": 7.438, "b": 4.516, "c": 8.008, "beta": 94.51}, "sites": [["Pd", "4i", 0.0028, 0, 0.3243], ["Pd", "4i", 0.3307, 0, 0.8963], ["Pd", "4i", 0.3323, 0, 0.5513], ["Cu", "4i", 0.3392, 0, 0.239], ["Sb", "2a", 0, 0, 0]], "relaxed_in": "r²SCAN", "starting_structure": "a calculated one from the Alexandria database"}, "values": {"filled_shells": {"Pd 4d": {"electrons_per_atom": 9.4, "centre_eV": -2.82, "lower_mark_eV": -4.8, "upper_mark_eV": -0.9}, "Cu 3d": {"electrons_per_atom": 9.8, "centre_eV": -2.29, "lower_mark_eV": -3.9, "upper_mark_eV": -1.2}, "Sb 5s": {"electrons_per_atom": 1.5, "centre_eV": -10.66, "lower_mark_eV": -11.7, "upper_mark_eV": -3.1}, "Sb 5p": {"electrons_per_atom": 3.2, "centre_eV": -5.0, "lower_mark_eV": -6.7, "upper_mark_eV": -1.1}}, "states_at_the_fermi_level_per_eV_per_atom": 0.44, "mean_states_per_eV_per_atom_in_ranges_from_the_fermi_level": {"−1.5 to 0 eV": 1.39, "−0.3 to 0 eV": 0.52, "0 to 0.3 eV": 0.42, "0 to 1.5 eV": 0.35}, "shares_at_the_fermi_level_percent": {"Pd 4d": 61, "Sb 5p": 11, "Cu 3d": 7, "Sb 5s": 3, "the rest": 19}, "states_at_the_fermi_level_per_eV_per_atom_of_its_element": {"Pd 4d": 0.4, "Cu 3d": 0.14, "Sb 5s": 0.11, "Sb 5p": 0.41}}, "ground_state": {"method": "r²SCAN", "program": "our DFT code", "energy_above_hull_meV_per_atom": 67, "magnetic_order": "none"}, "notes_on_the_results": {"notes": ["Within 1.5 eV of the Fermi level the density of states, per eV and atom and averaged over about 0.1 eV, is highest (2.52) at the lower end of that range. Within 1.5 eV of the Fermi level it is lowest (0.25) at the upper end of that range."]}, "run_times": {"this_property": ["Our DFT code, r²SCAN single point with density of states (9 atoms, 405 k-points, 2,601-point k-mesh for the density of states): 49 s on 16 vCPUs (AMD EPYC)."]}}